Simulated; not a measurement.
{"formula": "GaAs", "space_group": "F-43m", "property": "sound speeds, the Debye temperature, and rough estimates of the thermal conductivity", "method": {"name": "Christoffel's equation for sound, starting from the crystal as relaxed in rVV10", "program": "VASP 6.6.1", "run_in": "rVV10", "by_quantity": ["Debye temperature, longitudinal speed of sound, transverse speed of sound: rVV10, from the elastic constants"], "in_general": "The elastic constants, from strained cells in the ground state's own method, give the speeds and the Debye temperature. Cahill's model gives the conductivity of a glass, and Slack's formula a rough one for the crystal, with no scattering calculated and the anharmonicity guessed from Poisson's ratio. In our test on 51 measured crystals, with r²SCAN's elastic constants, Slack's was typically off by a factor of 2.6, either way. The ground state's own program gives the stresses. Our own scripts fit the elastic constants to them, and apply the published formulas."}, "structure": {"cell": {"a": 5.783}, "sites": [["Ga", "4a", 0, 0, 0], ["As", "4c", 0.25, 0.25, 0.25]], "relaxed_in": "rVV10", "starting_structure": "a measured one from the Crystallography Open Database"}, "values": {"longitudinal_sound_speed_of_a_polycrystal_in_km/s": 4.68, "shear_sound_speed_of_a_polycrystal_in_km/s": 2.76, "Debye_mean_of_the_sound_speeds_in_km/s": 3.04, "highest_sound_speed_in_any_direction_in_km/s": 4.97, "lowest_sound_speed_in_any_direction_in_km/s": 2.31, "acoustic_impedance_of_a_polycrystal_in_MRayl": 23.2, "Debye_temperature_from_the_elastic_constants_in_K": 313, "least_lattice_thermal_conductivity_at_300_K_by_Cahill's_model_in_W/(m_K)": 0.63, "lattice_thermal_conductivity_at_300_K_by_Slack's_formula_in_W/(m_K)": null}, "notes_on_the_results": {"notes": ["Sound, from the elastic constants by VASP's rVV10: in a polycrystal 4.68 km/s lengthwise and 2.76 in shear, from a bulk modulus of 58.1 GPa, a shear modulus of 37.9 GPa and a density of 4.97 g/cm³. Its acoustic impedance is 23.2 MRayl.", "The three waves' speeds in km/s are 4.33, 3.12 and 3.12 along a. Over all directions they range from 2.31 to 4.97.", "Debye temperature: 313 K, from a mean speed of 3.04 km/s, which is over the single crystal's directions and weights the slowest waves most.", "Cahill's model gives 0.63 W/(m K) at 300 K for the conductivity that its lattice would have as a glass, which is roughly the least that it could have.", "In rVV10 it is a metal, whose electrons carry and scatter heat, so Slack's estimate is left out."]}, "run_times": {"this_calculation": ["The learned potential PET-OMat, finite-difference Hessian to precondition DFT's relaxation, 2 runs (2 atoms): 10 s each on 4 vCPUs (AMD EPYC).", "VASP, rVV10 relaxation in a fixed cell for the elastic constants, 2 runs (2 atoms, 20×20×20 k-mesh, 2 steps): 2.0 to 2.5 min each on 16 vCPUs (AMD EPYC).", "Together these used 75 vCPU-minutes."]}}